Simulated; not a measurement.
{"step": "Ti(N(CH3)2)3(Cp)* + H* → Ti(N(CH3)2)2(Cp)* + HN(CH3)2*", "abbreviations": {"Cp": "cyclopentadienyl, C5H5"}, "face": "γ-TiAl(110)", "about": "Part of a network of reactions for the thermal atomic layer deposition of TiAl on itself. The slab was cut from the crystal at rev-vdW-DF2's lattice (a = 2.808, c = 4.064 Å), and is 8.4 Å thick, with its lowest 57% of atoms held and Al outermost. Its indices are those of the usual four-atom cell, whose a is √2 times that one. In rev-vdW-DF2 it had the lowest surface energy, by only 1 to 3%, of 8 endings of 5 low-index faces that aren't polar, each in its smallest cell, at chemical potentials midway between those of the film's equilibria with its two neighbouring solids. In rev-vdW-DF2's tests of this slab with Cl, CO and an adatom, a finer k-mesh than the energies' moved an energy of adsorption by up to 0.02 eV (1.3%), a wider cell (where the site was the same) by 0.02 eV (1.4%), and more held layers by 0.09 eV (6.0%), where the percentages are of those energies' mean size. The film is taken to be this form of the crystal, though it may grow in another, or be amorphous. The clean slab has no moment in rev-vdW-DF2, but r²SCAN+rVV10 has a magnetic state that is 5 meV an atom lower, which isn't used.", "method": "Plane-wave PAW DFT in our DFT code. rev-vdW-DF2 made the structures and vibrations, from starts that learned potentials proposed, and r²SCAN+rVV10, optB88-vdW and RPBE are single points on those structures. optB88-vdW is close kin to rev-vdW-DF2, so their agreement shows little, and RPBE has no dispersion, so it binds large fragments too weakly. A star marks what is adsorbed. Each fragment is alone in its cell on a clean face, where a film that grows is crowded and rough. Energies are electronic, with no zero-point energy unless they say so. The slab is Al64Ti48, with its lowest 64 atoms held, in a cell of 1.83 nm² by 30 Å, with a dipole correction. Its k-mesh is 2×2 shifted for structures and 2×2 shifted for energies, which are extrapolated from a Gaussian smearing of 0.2 eV. Each energy had a search for lower electronic states. rev-vdW-DF2's also tested for a magnet, and the other methods have spin only where it found one. Wavenumbers are with the slab held still, so by the reduced mass the stretch of a bond to one of its atoms is too low, by up to about half where that atom is much the lighter. Reactants and products are each at their lowest found, and apart, from runs that aren't among those timed here. For a metal complex that any cycle doses, a whole silane, H2, O2, O3 and N2O, that is only among the forms in which it lands from the gas. Atoms count as bonded within 1.22 times the sum of their covalent radii plus 0.1 Å, and hollows of different stacking aren't told apart.", "search": "The learned potential PET-MAD began 18 scans and 40 guesses with the bonds half made, and refined the lowest, which it also tried at 24 other places. Another learned potential climbed from 32 copies of the lowest tops. DFT tried 1 of the lowest paths, and a lower one may exist. Moves between sites and conformers are taken to be faster than the step. One calculator jumped between all these structures, which is the likely cause of any warning on its trajectory's energy.", "known_errors": ["Against 15 barriers of small molecules on Ru, Rh, Ir and NiAl, derived from measurements (three are those of functionals that match molecular beams, one of them RPBE), the mean absolute error was 0.41 eV (46% of the mean size) in rev-vdW-DF2, 0.50 (55%) in r²SCAN+rVV10, 0.35 (39%) in optB88-vdW and 0.16 (18%) in RPBE. On average rev-vdW-DF2 put the 7 from the gas 0.56 eV (77%) too low, the 5 splittings on the surface 0.29 eV (31%) too low and the 3 recombinations 0.28 eV (22%) too high. In rev-vdW-DF2, 29 differences between them of over 0.2 eV (0.87 on average) were 58% off, and 86% had the right sign. So rev-vdW-DF2 missed our pass mark (0.2 eV and 25%, with differences under 50% off and 85% right in sign). RPBE met it. Trends between faces are barely tested. No measured case had a halogen, a precursor or a large ligand, or was on Mo or a silicide.", "In all 26 whole reactions that were checked against tabulated enthalpies (of metal halides, carbonyls and RuO₄), all four methods put the way from the gaseous precursor to the film too far uphill, by a mean 1.6 to 1.9 eV a molecule (47% to 57% of the mean size). Their spread doesn't show this error, and how it's shared among the steps is unknown.", "A random 162 steps were searched again on PET-MAD alone, about three times as hard and from another seed. In rev-vdW-DF2 its top was over 0.1 eV lower (about 14% of a typical barrier) in 24, and that much higher in 11. Only 10 of the lower ones were converged saddles that lead to the products, and those were at most 0.5 eV lower.", "As a test of the program alone, VASP made r²SCAN+rVV10 single points on the same structures for 1099 steps of smaller fragments without spin. Its barriers differed from our DFT code's by a mean 0.004 eV (0.6% of their mean size), and by at most 0.03."], "outcome": "On the lowest proposed path DFT couldn't converge this step's saddle, so the barrier is only an estimate, which may be too high or too low. The top is no stationary point: DFT relaxed it with its reacting coordinates held where PET-MAD's path was highest, and with springs on any other bond within the adsorbate that was about to part. ", "reaction_energy_eV": {"rev-vdW-DF2": -1.21, "r²SCAN+rVV10": -1.32, "optB88-vdW": -1.1, "RPBE": -0.97, "range": "0.35 eV, 30% of their mean size (0.22 eV without RPBE)", "signs": "agree"}, "in_rev-vdW-DF2": {"apart": {"Ti(N(CH3)2)3(Cp)*": "N to 1 Al", "H*": "H to 1 Al and 2 Ti", "Ti(N(CH3)2)2(Cp)*": "Ti to 4 Al and 1 Ti; N to 1 Al (×2)", "HN(CH3)2*": "N to 1 Al"}, "at_the_top": {"bonds_to_the_slab_Å": {"Ti1–Al(s)": [2.93, 3.27], "N6–Al(s)": [1.99], "N15–Al(s)": [2.0]}, "own_bonds_Å": {"C2–N6": 1.46, "N6–C7": 1.46, "Ti1–N15": 2.21, "C11–N15": 1.47, "N15–C16": 1.48, "Ti1–N24": 1.97, "C20–N24": 1.46, "N24–C25": 1.46, "Ti1–C29": 2.5, "Ti1–C31": 2.46, "C29–C31": 1.41, "Ti1–C33": 2.39, "C31–C33": 1.41, "Ti1–C35": 2.37, "C33–C35": 1.42, "Ti1–C37": 2.44, "C29–C37": 1.41, "C35–C37": 1.42}, "bader_charge_e": -1.11, "bader_charges_e": {"Ti1": 1.55, "C2": 0.31, "N6": -1.23, "C7": 0.31, "C11": 0.3, "N15": -1.33, "C16": 0.31, "C20": 0.34, "N24": -1.07, "C25": 0.29, "C29": -0.15, "C31": -0.16, "C33": -0.12, "C35": -0.15, "C37": -0.14}, "work_function_eV": {"clean": 4.27, "with_it": 3.49}, "largest_move_of_a_slab_atom_Å": 0.36, "wavenumbers_cm-1": "1294i 44 56 69 82 88 100 114 124 148 153 170 177 184 189 211 224 229 236 237 248 254 260 268 271 290 299 332 352 358 364 374 408 435 487 522 556 586 588 775 782 809 830 832 874 881 896 899 904 932 950 1009 1011 1019 1022 1024 1043 1057 1065 1069 1072 1092 1098 1109 1119 1120 1133 1136 1189 1200 1202 1252 1365 1367 1369 1377 1378 1395 1398 1403 1407 1412 1414 1424 1425 1428 1430 1432 1435 1440 1443 1445 1454 1457 2852 2863 2863 2868 2869 2888 2900 2903 2912 2919 2928 2933 2965 2975 2985 2991 3049 3072 3107 3129 3137 3165 3168"}}, "notes": ["Ti(N(CH3)2)3(Cp)* is taken as it lands from the gas, with no full bond from its Ti to the slab. A form with one may be much lower, and may be the one in which it lands on another face.", "Whatever has over nine atoms other than H is in a wider cell than the rest. Each energy is taken against its own cell's clean slab."], "run_times": ["a search for a fragment's poses with the learned potential PET-MAD (150 atoms): 1,693 s on 16 vCPUs (AMD EPYC).", "a search for a step's saddles with the learned potential PET-MAD (151 atoms): 4,791 s on 16 vCPUs (Intel Xeon).", "rev-vdW-DF2 search for a saddle and its ends in our DFT code, with the learned potential PET-MAD choosing the steps (151 atoms): 13,423 s on 16 vCPUs (Intel Xeon).", "rev-vdW-DF2 relaxation of a slab in our DFT code (112 atoms): 58 s on 16 vCPUs (AMD EPYC).", "rev-vdW-DF2 single point on a slab in our DFT code, with a search for lower electronic states, 3 runs (112 to 151 atoms): 33 to 675 s each on 16 vCPUs (AMD EPYC).", "r²SCAN+rVV10 single point on a slab in our DFT code, with a search for lower electronic states, 2 runs (112 to 151 atoms): 129 to 165 s each on 16 vCPUs (AMD EPYC).", "optB88-vdW single point on a slab in our DFT code, with a search for lower electronic states, 2 runs (112 to 151 atoms): 51 to 213 s each on 16 vCPUs (AMD EPYC).", "RPBE single point on a slab in our DFT code, with a search for lower electronic states, 2 runs (112 to 151 atoms): 94 to 180 s each on 16 vCPUs (Intel Xeon).", "searches for saddles and their ends with a learned potential, and not DFT (151 atoms): 20 s on one shared H100.", "rev-vdW-DF2 force constants of an adsorbate by finite differences in our DFT code, 7 runs (151 atoms): 856 to 1,986 s each on 16 vCPUs (AMD EPYC, Intel Xeon)."]}